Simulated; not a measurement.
{"formula": "Hf2SnB", "space_group": "P6_3/mmc", "property": "plasma frequency and Fermi velocity", "method": {"name": "r²SCAN", "program": "The DFT code and BoltzTraP2 26.3.1", "known_error": "In our tests on 28 metals, its plasma frequencies missed the measured ones by 13% in the median and were mostly too high, most of all in the magnets Fe and FeSn, at 1.7 and 2.6 times the measured."}, "notes": ["BoltzTraP2 interpolated the bands from 120 irreducible k-points. The sums over the Fermi surface are at 300 K, without spin–orbit coupling. The plasma frequency is Drude's, unscreened. All electrons are taken to have one mean free path λ, which isn't calculated. Correlations that make electrons heavier are left out."], "values": {"plasma_frequency_eV": 4.29, "rms_fermi_velocity_1e5_m_per_s": 7.25, "resistivity_times_mean_free_path_1e-16_ohm_m2": 20.3, "lowest_plasma_frequency_eV": 2.15, "highest_plasma_frequency_eV": 5.03, "resistivity_times_mean_free_path_along_best_axis_1e-16_ohm_m2": 15.0, "resistivity_times_mean_free_path_along_worst_axis_1e-16_ohm_m2": 67.6}, "structure": {"cell": {"a": 3.437, "c": 14.573}, "sites": [["Hf", "4f", "1/3", "2/3", 0.586], ["Sn", "2c", "1/3", "2/3", 0.25], ["B", "2a", 0, 0, 0]], "relaxed_in": "r²SCAN", "starting_structure": "a calculated one from the Open Quantum Materials Database"}, "ground_state": {"method": "r²SCAN", "program": "dft", "energy_above_hull_meV_per_atom": 72, "magnetic_order": "none"}, "notes_on_the_results": {"notes": ["The plasma frequency is 5.03 eV in the ab plane and 2.15 along c, with a root mean square of 4.29. On their own k-mesh, these sums have 0.25 states per eV and atom at the Fermi level.", "The resistivity times λ is 15.0 × 10⁻¹⁶ Ω m² in the ab plane and 67.6 along c, with a harmonic mean of 20.3."]}, "run_times": {"this_property": ["r²SCAN single point with band energies, 2 runs (8 atoms, 432 k-points): 18 s (bands at 72 k-points) and 22 s (bands at 120 k-points) on 4 vCPUs (AMD EPYC).", "r²SCAN single point with band energies (8 atoms, 432 k-points, bands at 320 k-points): 22 s on 16 vCPUs (AMD EPYC).", "BoltzTraP2, band interpolation and Boltzmann transport, 2 runs (8 atoms, 5 bands): 8 s (72 irreducible k-points) and 8 s (120 irreducible k-points) on 4 vCPUs (AMD EPYC).", "Together these used 9.6 vCPU-minutes."]}}